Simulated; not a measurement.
{"formula": "Ca3Rh7Zn2", "space_group": "R-3m", "property": "Bader charges", "method": {"name": "r²SCAN, with Bader's analysis of the density", "program": "our DFT code", "known_error": "In our tests on over 100 crystals, our DFT code's and VASP's mean charges of an element differed by 0.01 e in the median, and by about 0.3 e at most, in perchlorates, where our DFT code's match a calculation with all the electrons."}, "notes": ["Sites are numbered by element in the order of the structure's list, and are given only where an element's atoms differ by 0.05 e or more.", "A Bader charge is not an oxidation state: in a salt it's usually smaller, and in an alloy it also counts how the atoms share the space.", "Our own script averages the atoms' charges, and gives any maximum of the density on a bond between two like atoms of a non-metal or metalloid to those atoms.", "Electrons between the atoms, as in an electride, count as an atom's unless the density has a maximum there."], "values": {"mean_charges_e": {"Ca": 1.37, "Rh": -0.65, "Zn": 0.23}, "charges_of_unlike_sites_e": {"Ca1": 1.42, "Ca2": 1.35, "Rh1": -0.58, "Rh2": -0.67}, "mean_basin_volumes_Å3": {"Ca": 12.9, "Rh": 20.0, "Zn": 13.4}}, "structure": {"cell": {"a": 5.346, "c": 24.859}, "sites": [["Ca", "3a", 0, 0, 0], ["Ca", "6c", 0, 0, 0.1401], ["Rh", "3b", 0, 0, 0.5], ["Rh", "18h", 0.1642, 0.8358, 0.2508], ["Zn", "6c", 0, 0, 0.3348]], "relaxed_in": "r²SCAN", "starting_structure": "a calculated one from the Alexandria database"}, "ground_state": {"method": "r²SCAN", "program": "our DFT code", "energy_above_hull_meV_per_atom": 11, "magnetic_order": "none"}, "run_times": {"this_property": ["Our DFT code, r²SCAN single point with Bader charges (12 atoms, 500 k-points): 32 s on 4 vCPUs (AMD EPYC)."]}}